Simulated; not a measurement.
{"formula": "Y4GaSnN", "space_group": "Cmcm", "property": "relaxed structure and formation energy", "method": {"name": "r²SCAN", "program": "dft", "known_error": "On alloys and other crystals with few anions or none in our tests, it missed measured formation enthalpies by 0.05 eV per atom and volumes by 1.5% on average. Its competing phases and elements may have used any of our builds. Put on one zero, their energies agreed within 0.13 meV per atom in nine of ten, but about one magnetic run in fifty ended in another state."}, "notes": ["A learned potential took the relaxation's first steps, and DFT finished it. No distortion of lower symmetry was looked for, except any that an order of spins or orbitals brings, so the crystal may be unstable against one.", "The values with spin–orbit coupling rest on a further run, with no atom moved. All the others leave it out.", "The hull is built from a list of measured and predicted phases of these elements, in the same method. Most of those were relaxed by a learned potential and then loosely by DFT, which in a few left the potential's cell as it was.", "In our tests the cohesive energies of 22 transition metals missed by 0.4 eV per atom on average, and a compound carries its elements' errors in proportion.", "The states at the Fermi level are averaged over about 0.1 eV.", "A label such as Y1 counts that element's sites, in the structure's order.", "Our list of phases has no other structure of this formula, so none was compared."], "caution": "Some of these results are doubtful; see the notes after them.", "values": {"formation_energy_eV_per_atom": -1.064, "energy_above_hull_meV_per_atom": 54, "cohesive_energy_eV_per_atom": 4.97, "band_gap_eV": 0.0, "states_at_fermi_level_per_eV_per_atom": 0.1, "unenhanced_sommerfeld_coefficient_mJ_per_K2_per_mol_of_atoms": 0.24, "density_g_per_cm3": 5.44, "volume_Å3_per_atom": 24.34, "magnetic_order": "none", "formation_energy_with_spin_orbit_eV_per_atom": -1.065, "band_gap_with_spin_orbit_eV": 0.0, "states_at_fermi_level_with_spin_orbit_per_eV_per_atom": 0.1, "dimensions_of_bonding": 3, "is_polar": false, "nearest_neighbours_Å": {"Y–N": 2.32, "Y–Ga": 3.08, "Y–Sn": 3.11}, "neighbours": {"Y1": "1 N at 2.73 Å, 3 Ga (1 at 3.08 and 2 at 3.33 Å), 2 Sn at 3.31 Å and 4 Y at 3.55 Å", "Y2": "1 N at 2.50 Å, 3 Sn (1 at 3.11 and 2 at 3.30 Å), 2 Ga at 3.31 Å and 4 Y at 3.44 Å", "Y3": "2 N at 2.32 Å (180° apart), 2 Ga at 3.15 Å, 2 Sn at 3.23 Å and 8 Y at 3.28 to 3.55 Å", "Ga": "9 Y at 3.08 to 3.33 Å", "Sn": "9 Y at 3.11 to 3.31 Å", "N": "6 Y (4 at 2.32, 1 at 2.50 and 1 at 2.73 Å) [NY₆ octahedron, uneven bonds]"}, "lowest_mixture_of_other_formulas": [{"formula": "Y5Sn3", "space_group": "P6_3/mcm", "share_of_atoms": 0.381, "formation_energy_eV_per_atom": -0.866, "structure_is_from": "the Materials Project"}, {"formula": "YN", "space_group": "Fm-3m", "share_of_atoms": 0.286, "formation_energy_eV_per_atom": -1.959, "structure_is_from": "the Materials Project"}, {"formula": "Y3Ga2", "space_group": "I4/mcm", "share_of_atoms": 0.238, "formation_energy_eV_per_atom": -0.653, "structure_is_from": "the Materials Project"}, {"formula": "YGa", "space_group": "Cmcm", "share_of_atoms": 0.095, "formation_energy_eV_per_atom": -0.764, "structure_is_from": "the Materials Project"}], "energy_above_that_mixture_meV_per_atom": 54}, "structure": {"cell": {"a": 6.567, "b": 15.789, "c": 6.572}, "sites": [["Y", "4c", 0, 0.0797, 0.25], ["Y", "4c", 0, 0.4107, 0.25], ["Y", "8d", 0.25, 0.25, 0], ["Ga", "4c", 0, 0.885, 0.25], ["Sn", "4c", 0, 0.6079, 0.25], ["N", "4c", 0, 0.2526, 0.25]], "relaxed_in": "r²SCAN", "before_relaxation": {"source": "a calculated one from the Alexandria database", "space_group": "Cmcm", "cell": {"a": 6.602, "b": 15.803, "c": 6.607}, "sites": [["Y", "4c", 0, 0.0808, 0.25], ["Y", "4c", 0, 0.4105, 0.25], ["Y", "8d", 0.25, 0.25, 0], ["Ga", "4c", 0, 0.885, 0.25], ["Sn", "4c", 0, 0.6076, 0.25], ["N", "4c", 0, 0.2514, 0.25]]}}, "notes_on_the_results": {"notes": ["The formation energy is relative to hcp Y (ferromagnetic in r²SCAN, unlike the real metal; the moments lower that metal by about 40 meV per Y atom), α-Ga, grey Sn and N₂ molecules.", "No lower state came from starting with parallel spins.", "It has no gap, as the valence and conduction bands overlap, by at least 0.33 eV.", "With spin–orbit coupling it has no gap, as the valence and conduction bands overlap by at least 0.32 eV. Without it there is none, as they overlap by at least 0.33 eV. The two overlaps come from different k-points, so a change in them needn't all be the coupling's.", "Its bands, in r²SCAN, touch or overlap only slightly, and that functional can close a real gap."]}, "run_times": {"relaxation_and_ground_state": ["The learned potential PET-MAD, first guess at the structure, which DFT may not use (14 atoms): 12 s on 4 vCPUs (AMD EPYC).", "r²SCAN single point, 2 runs (14 atoms): 10 s (120 k-points, light settings) and 13 s (36 k-points, spin-polarised) on 4 vCPUs (AMD EPYC).", "r²SCAN single point, 3 runs (14 atoms): from 10 s to 25 s (both of those: 120 k-points, spin-polarised, light settings) on 16 vCPUs, summing to 53 s.", "r²SCAN relaxation (14 atoms, 120 k-points, 6 steps): 18 s on 16 vCPUs (AMD EPYC).", "r²SCAN single point with band energies, 3 runs (14 atoms, 144 k-points): from 14 s (bands at 21 k-points) to 28 s (bands at 377 k-points) on 16 vCPUs, summing to 70 s.", "r²SCAN single point with band energies (14 atoms, 144 k-points, bands at 10 k-points): 20 s on 4 vCPUs (AMD EPYC).", "r²SCAN single point with density of states (14 atoms, 75 k-points, 600-point k-mesh for the density of states): 17 s on 16 vCPUs (AMD EPYC).", "r²SCAN+SOC single point with density of states (14 atoms, 75 k-points, 600-point k-mesh for the density of states): 41 s on 16 vCPUs (AMD EPYC).", "r²SCAN+SOC single point with band energies (14 atoms, 75 k-points, bands at 14 k-points): 20 s on 16 vCPUs (AMD EPYC).", "Together these used 62 vCPU-minutes."]}}